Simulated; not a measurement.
{"formula": "LaMnAsO", "space_group": "P4/nmm", "property": "magnetic ground state among collinear orders", "method": {"name": "r²SCAN", "program": "dft", "known_error": "On insulators without a U in our tests, it told rightly whether a magnet has a net moment or is an antiferromagnet in 124 of 135, missed measured ordered moments by 0.4 μB on average, and gave an order to 9 of 22 that really have none."}, "notes": ["The moments are spins alone, and a site's is that within a sphere whose radius is about 0.4 of its atom's shortest bond."], "caution": "Some of these results are doubtful; see the notes after them.", "values": {"magnetic_order": "antiferromagnetic", "kind_of_order_is_decided_in_this_method": true, "net_moment_μB_per_formula_unit": 0.0, "site_moments_μB": {"Mn": [3.91, -3.91]}, "list_of_orders": [{"order": "the ground state's order (spins opposed in all of the Mn–Mn pairs at 2.94 Å, none at 4.16 Å and none at 9.12 Å)", "energy_meV_per_magnetic_atom": -454}, {"order": "spins opposed in all of the Mn–Mn pairs at 2.94 Å, none at 4.16 Å and all at 9.12 Å", "energy_meV_per_magnetic_atom": -454}, {"order": "spins opposed in half of the Mn–Mn pairs at 2.94 Å, all at 4.16 Å and all at 9.12 Å", "energy_meV_per_magnetic_atom": -354}, {"order": "spins opposed in half of the Mn–Mn pairs at 2.94 Å, all at 4.16 Å and none at 9.12 Å", "energy_meV_per_magnetic_atom": -354}, {"order": "parallel spins", "energy_meV_per_magnetic_atom": 0}]}, "structure": {"origin_choice": 2, "cell": {"a": 4.118, "c": 9.074}, "sites": [["La", "2c", 0.25, 0.25, 0.3675], ["Mn", "2a", 0.75, 0.25, 0], ["As", "2c", 0.25, 0.25, 0.835], ["O", "2b", 0.75, 0.25, 0.5]], "relaxed_in": "r²SCAN", "starting_structure": "a calculated one from the Open Quantum Materials Database"}, "ground_state": {"method": "r²SCAN", "program": "dft", "energy_above_hull_meV_per_atom": 0}, "notes_on_the_results": {"notes": ["By their coarse meshes of k-points, the list's energies can be several meV off.", "Spins are opposed in all of the Mn–Mn pairs at 2.91 Å and in none at 4.12 Å. The spins form alternating (100) layers, 2.1 Å apart.", "This is the lowest state found from nine collinear starts. The list's distances and energies, per Mn, are from rougher runs with fewer k-points, on the structure relaxed from parallel spins. With the two compared states relaxed and with the full k-points, this state lies 475 meV per Mn below parallel spins. The list leaves out further states, from −291 up. In the list, the state at 0 is a metal.", "Without a U, the gap in r²SCAN of a compound with moments on an open d shell can be several times too narrow."]}}